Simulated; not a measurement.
{"formula": "Zr3Co2Si4", "space_group": "C2/m", "property": "plasma frequency and Fermi velocity", "method": {"name": "r²SCAN", "program": "The DFT code and BoltzTraP2 26.3.1", "known_error": "In our tests on 28 metals, its plasma frequencies missed the measured ones by 13% in the median and were mostly too high, most of all in the magnets Fe and FeSn, at 1.7 and 2.6 times the measured."}, "notes": ["BoltzTraP2 interpolated the bands from 12308 irreducible k-points. The sums over the Fermi surface are at 300 K, without spin–orbit coupling. The plasma frequency is Drude's, unscreened. All electrons are taken to have one mean free path λ, which isn't calculated. Correlations that make electrons heavier are left out.", "These are the figures of the magnetic order that is given, and can change much with that order.", "The remaining notes are on the crystal's structure and ground state.", "r²SCAN puts the magnetic metals Cr, Fe and Co too low in energy beside many of their compounds, so one that has been made can seem unstable, most of all where that element is among its competing phases.", "r²SCAN can give a metal moments that are too large, or that the real one lacks, and can choose the wrong order."], "values": {"plasma_frequency_eV": 1.76, "rms_fermi_velocity_1e5_m_per_s": 2.54, "resistivity_times_mean_free_path_1e-16_ohm_m2": 43.1, "lowest_plasma_frequency_eV": 1.48, "highest_plasma_frequency_eV": 1.91, "resistivity_times_mean_free_path_along_best_axis_1e-16_ohm_m2": 38.6, "resistivity_times_mean_free_path_along_worst_axis_1e-16_ohm_m2": 55.6}, "structure": {"cell": {"a": 9.833, "b": 3.914, "c": 7.548, "beta": 108.15}, "sites": [["Zr", "2a", 0, 0, 0], ["Zr", "4i", 0.3745, 0, 0.3055], ["Co", "4i", 0.3145, 0, 0.6405], ["Si", "4i", 0.0906, 0, 0.4075], ["Si", "4i", 0.2839, 0, 0.9254]], "relaxed_in": "r²SCAN", "starting_structure": "a calculated one from the Alexandria database"}, "ground_state": {"method": "r²SCAN", "program": "dft", "energy_above_hull_meV_per_atom": 40, "magnetic_order": "antiferromagnetic"}, "notes_on_the_results": {"notes": ["The plasma frequency is 1.91 eV along a, 1.87 along b and 1.48 normal to the ab plane, with a root mean square of 1.76. On their own k-mesh, these sums have 0.28 states per eV and atom at the Fermi level.", "The resistivity times λ is 38.6 × 10⁻¹⁶ Ω m² at 7° from a, 39.0 along b and 55.6 at 7° from the normal to the ab plane, with a harmonic mean of 43.1."]}, "run_times": {"this_property": ["r²SCAN single point with band energies, 43 runs (18 atoms, 384 k-points, spin-polarised): from 58 s (bands at 84 k-points) to 2.2 min (bands at 320 k-points) on 16 vCPUs (AMD EPYC), summing to 73 min.", "BoltzTraP2, band interpolation and Boltzmann transport, 4 runs (18 atoms, 14 bands): from 4 s (84 irreducible k-points) to 14 s (1,536 irreducible k-points) on 4 vCPUs (AMD EPYC), summing to 27 s.", "BoltzTraP2, band interpolation and Boltzmann transport, 2 runs (18 atoms, 14 bands): 57 s (4,323 irreducible k-points) and 8.3 min (12,308 irreducible k-points) on 32 vCPUs.", "Together these used 24 vCPU-hours."]}}